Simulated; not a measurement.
{"formula": "Rb8O2Cl3", "space_group": "C2/m", "property": "band gap", "method": {"name": "HSE06, without phonons or spin–orbit coupling", "program": "dft", "known_error": "In our tests HSE06 left no gap in two magnets that are measured to have one of about 1 eV or more."}, "notes": ["The calculation keeps the crystal's symmetry, so it could miss a gap that needs orbitals or charges to order, or atoms to pair.", "The remaining notes are on the crystal's structure and ground state.", "Without a U, r²SCAN+rVV10 can turn an insulating oxide or halide with moments into a metal."], "caution": "The crystal's structure or ground state is in some doubt; see the notes after the results.", "structure": {"cell": {"a": 15.813, "b": 8.499, "c": 7.92, "beta": 107.16}, "sites": [["Rb", "4i", 0.1354, 0, 0.7212], ["Rb", "4i", 0.3536, 0, 0.3114], ["Rb", "8j", 0.1499, 0.2366, 0.3015], ["O", "4i", 0.2495, 0, 0.5162], ["Cl", "2a", 0, 0, 0], ["Cl", "4h", 0, 0.2554, 0.5]], "relaxed_in": "r²SCAN+rVV10", "starting_structure": "a calculated one from the Alexandria database"}, "values": {"band_gap_eV": 0.0}, "ground_state": {"method": "r²SCAN+rVV10", "program": "dft", "energy_above_hull_meV_per_atom": 82, "band_gap_eV": 0.0, "magnetic_order": "ferromagnetic", "kind_of_order_is_decided_in_this_method": false}, "notes_on_the_results": {"notes": ["The valence and conduction bands overlap, by at least 0.37 eV.", "It isn't counted as a half-metal in HSE06: the minority spin has a gap of 1.36 eV, but the Fermi level lies at or beyond its upper edge.", "The remaining notes are on the crystal's structure and ground state.", "The magnetic order is undecided, since a rougher run with opposed spins, which are slight within the atomic spheres, ended near or below parallel spins and wasn't followed up. DFT often gives a metal weak moments that the real one lacks, so this one's may not be real."]}, "run_times": {"this_property": ["HSE06 single point with band energies (13 atoms, 48 k-points, bands at 4 k-points, spin-polarised): 46 s on 32 vCPUs (Intel Xeon)."]}}